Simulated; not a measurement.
{"formula": "C16H20CoO10", "space_group": "P-1", "property": "band gap", "method": {"name": "HSE06, without phonons or spin–orbit coupling", "program": "dft", "known_error": "In our tests on 44 magnetic insulators of 3d metals, HSE06 missed the measured gap, mostly an edge of absorption, by 0.7 eV on average, and was usually too wide."}, "notes": ["The least direct gap is taken within one spin.", "Excitations within a partly filled d shell can absorb light far below this gap.", "Coordinates of k are in the reciprocal axes of the conventional cell.", "The remaining notes are on the crystal's structure and ground state.", "r²SCAN+rVV10 can choose the wrong magnetic order, or give one to a crystal that really has none."], "caution": "The crystal's structure or ground state is in some doubt; see the notes after the results.", "structure": {"cell": {"a": 4.84, "b": 5.475, "c": 15.139, "alpha": 86.7, "beta": 82.87, "gamma": 85.51}, "sites": [["Co", "1a", 0, 0, 0], ["H", "2i", 0.0603, 0.6721, 0.4033], ["H", "2i", 0.0851, 0.3072, 0.3026], ["H", "2i", 0.2561, 0.6297, 0.9418], ["H", "2i", 0.2272, 0.2783, 0.7182], ["H", "2i", 0.2418, 0.292, 0.8742], ["H", "2i", 0.2833, 0.6296, 0.5026], ["H", "2i", 0.3471, 0.4584, 0.2311], ["H", "2i", 0.442, 0.7095, 1.0144], ["H", "2i", 0.4682, 0.064, 0.8813], ["H", "2i", 0.4342, 0.4199, 0.3764], ["C", "2i", 0.0766, 0.1626, 0.6009], ["C", "2i", 0.0858, 0.9844, 0.5373], ["C", "2i", 0.0789, 0.2635, 0.1636], ["C", "2i", 0.2395, 0.1369, 0.6702], ["C", "2i", 0.2356, 0.29, 0.2428], ["C", "2i", 0.2672, 0.7761, 0.5484], ["C", "2i", 0.4208, 0.9282, 0.6788], ["C", "2i", 0.4322, 0.7465, 0.6176], ["O", "2i", 0.1375, 0.5972, 0.8412], ["O", "2i", 0.1791, 0.1054, 0.1084], ["O", "2i", 0.2536, 0.6776, 0.0039], ["O", "2i", 0.316, 0.1632, 0.9141], ["O", "2i", 0.4258, 0.0822, 0.2517]], "relaxed_in": "r²SCAN+rVV10", "starting_structure": "a measured one from the Crystallography Open Database"}, "values": {"band_gap_eV": 3.58, "gap_type": "between opposite spins", "valence_top_at": "zone-boundary point k = (0.5, 0, 0.5)", "conduction_bottom_at": "Γ", "least_direct_gap_eV": 3.8, "least_direct_gap_at": "zone-boundary point k = (0.5, 0.5, 0.5)"}, "ground_state": {"method": "r²SCAN+rVV10", "program": "dft", "energy_above_hull_meV_per_atom": 157, "band_gap_eV": 1.78, "magnetic_order": "ferromagnetic", "kind_of_order_is_decided_in_this_method": false}, "notes_on_the_results": {"notes": ["The valence top is in the minority spin, and the conduction bottom in the other.", "The remaining notes are on the crystal's structure and ground state.", "Its volume ends 6% smaller than in the measured structure from which it began. The calculation leaves out thermal and zero-point expansion.", "The magnetic order is undecided, since the lowest states are too close to rank with confidence.", "The gap depends on the order: in r²SCAN+rVV10 and on the same k-points, another state, with opposed spins and no net moment, has a gap that is 0.06 eV wider."]}, "run_times": {"this_property": ["HSE06 single point with band energies (47 atoms, 24 k-points, bands at 4 k-points, spin-polarised): 2.0 min on 16 vCPUs (AMD EPYC)."]}}